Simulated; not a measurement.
{"formula": "Ti2Fe3Si4", "space_group": "Cmce", "property": "relaxed structure and formation energy", "method": {"name": "r²SCAN", "program": "dft", "known_error": "On magnetic metals in our tests, it missed measured formation enthalpies by 0.08 eV per atom and volumes by 2% on average. Its competing phases and elements may have used any of our builds. Put on one zero, their energies agreed within 0.13 meV per atom in nine of ten, but about one magnetic run in fifty ended in another state."}, "notes": ["A learned potential took the relaxation's first steps, and DFT finished it. No distortion of lower symmetry was looked for, except any that an order of spins or orbitals brings, so the crystal may be unstable against one.", "The hull is built from a list of measured and predicted phases of these elements, in the same method. Most of those were relaxed by a learned potential and then loosely by DFT, which in a few left the potential's cell as it was.", "In our tests the cohesive energies of 22 transition metals missed by 0.4 eV per atom on average, and a compound carries its elements' errors in proportion.", "The states at the Fermi level are averaged over about 0.1 eV.", "A label such as Fe1 counts that element's sites, in the structure's order.", "The formation energy is relative to ω-Ti (lower in r²SCAN than its usual form), ferromagnetic bcc Fe and diamond Si.", "Our list of phases has no other structure of this formula, so none was compared.", "r²SCAN puts the magnetic metals Cr, Fe and Co too low in energy beside many of their compounds, so one that has been made can seem unstable, most of all where that element is among its competing phases. In our tests, the formation energies of CoSb, Co₂P, Zr₂Co, HfCo₂, FeGe, FeSi and Cr₃Si lay about 0.1 to 0.2 eV per atom above measured ones, but those of Pt's alloys with Cr or Fe (CrPt₃, FePt, FePt₃ and Fe₃Pt) lay about as far below.", "r²SCAN can give a metal moments that are too large, or that the real one lacks, and can choose the wrong order."], "structure": {"cell": {"a": 4.983, "b": 13.834, "c": 6.56}, "sites": [["Ti", "8f", 0, 0.097, 0.3944], ["Fe", "4a", 0, 0, 0], ["Fe", "8e", 0.25, 0.2642, 0.25], ["Si", "8e", 0.25, 0.4356, 0.25], ["Si", "8f", 0, 0.168, 0.0236]], "relaxed_in": "r²SCAN", "before_relaxation": {"source": "a guess, made by putting other elements into a known structure and scaling its cell", "space_group": "Cmce", "cell": {"a": 5.077, "b": 13.383, "c": 6.733}, "sites": [["Ti", "8f", 0, 0.104, 0.4019], ["Fe", "4a", 0, 0, 0], ["Fe", "8e", 0.25, 0.2707, 0.25], ["Si", "8e", 0.25, 0.4381, 0.25], ["Si", "8f", 0, 0.1815, 0.0219]]}}, "values": {"formation_energy_eV_per_atom": -0.477, "energy_above_hull_meV_per_atom": 57, "cohesive_energy_eV_per_atom": 5.15, "band_gap_eV": 0.0, "states_at_fermi_level_per_eV_per_atom": 0.44, "unenhanced_sommerfeld_coefficient_mJ_per_K2_per_mol_of_atoms": 1.03, "density_g_per_cm3": 5.52, "volume_Å3_per_atom": 12.56, "magnetic_order": "ferromagnetic", "kind_of_order_is_decided_in_this_method": true, "net_moment_μB_per_formula_unit": 3.9, "dimensions_of_bonding": 3, "is_polar": false, "nearest_neighbours_Å": {"Fe–Si": 2.24, "Ti–Si": 2.62}, "neighbours": {"Ti": "7 Si (1 at 2.62, 2 at 2.68 and 4 at 2.73 Å), 5 Fe (2 at 2.79 and 3 at 2.91 Å) and 3 Ti (1 at 3.02 and 2 at 3.13 Å)", "Fe1": "6 Si (4 at 2.24 and 2 at 2.33 Å) and 6 Ti at 2.91 Å [icosahedron]", "Fe2": "5 Si (2 at 2.35, 1 at 2.37 and 2 at 2.38 Å), 2 Fe at 2.49 Å and 2 Ti at 2.79 Å", "Si1": "3 Fe (2 at 2.24 and 1 at 2.37 Å), 4 Si (2 at 2.49 and 2 at 2.61 Å) and 4 Ti (2 at 2.68 and 2 at 2.73 Å)", "Si2": "5 Fe (1 at 2.33, 2 at 2.35 and 2 at 2.38 Å), 2 Si at 2.61 Å and 3 Ti (1 at 2.62 and 2 at 2.73 Å)"}, "lowest_mixture_of_other_formulas": [{"formula": "TiFe2Si2", "space_group": "Pbcm", "share_of_atoms": 0.556, "formation_energy_eV_per_atom": -0.51, "structure_is_by_analogy": true}, {"formula": "TiFeSi2", "space_group": "Pbam", "share_of_atoms": 0.444, "formation_energy_eV_per_atom": -0.565, "structure_is_from": "the Materials Project"}], "energy_above_that_mixture_meV_per_atom": 57}, "run_times": {"relaxation_and_ground_state": ["The learned potential PET-OMat, first guess at the structure, which DFT may not use (18 atoms): 10 s on 4 vCPUs (AMD EPYC).", "r²SCAN single point, 2 runs (18 atoms): 16 s (160 k-points, light settings) and 21 s (48 k-points, spin-polarised) on 4 vCPUs.", "r²SCAN single point, 27 runs (spin-polarised): from 8 s (18 atoms, 160 k-points, light settings) to 2.5 min (36 atoms, 210 k-points) on 16 vCPUs, summing to 15 min.", "r²SCAN relaxation, 6 runs (spin-polarised): from 24 s (18 atoms, 160 k-points, 7 steps) to 2.5 min (36 atoms, 90 k-points, 8 steps) on 16 vCPUs, summing to 5.6 min.", "r²SCAN single point, 4 runs (spin-polarised, light settings): from 46 s (18 atoms, 160 k-points) to 1.8 min (36 atoms, 96 k-points) on 16 vCPUs, summing to 4.4 min.", "r²SCAN relaxation (36 atoms, 80 k-points, spin-polarised, 8 steps): 4.5 min on 16 vCPUs (AMD EPYC).", "r²SCAN single point with band energies (18 atoms, 420 k-points, bands at 190 k-points, spin-polarised): 52 s on 16 vCPUs (AMD EPYC).", "Together these used 8.0 vCPU-hours."]}}